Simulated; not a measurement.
{"formula": "BaAg2GaF8", "space_group": "P-1", "property": "relaxed structure and formation energy", "method": {"name": "r²SCAN", "program": "dft", "known_error": "On oxides and halides in our tests, it missed measured formation enthalpies by 0.07 eV per atom and volumes by 1% on average. Its competing phases and elements may have used one too. Put on one zero, their energies agreed within 0.13 meV per atom in nine of ten, but about one magnetic run in fifty ended in another state."}, "notes": ["DFT took every step of the relaxation. No distortion of lower symmetry was looked for, except any that an order of spins or orbitals brings, so the crystal may be unstable against one.", "The hull is built from a list of measured and predicted phases of these elements, in the same method. Most of those were relaxed by a learned potential and then loosely by DFT, which in a few left the potential's cell as it was.", "In our tests the cohesive energies of 22 transition metals missed by 0.4 eV per atom on average, and a compound carries its elements' errors in proportion.", "A label such as F1 counts that element's sites, in the structure's order.", "Our list of phases has no other structure of this formula, so none was compared.", "Its gap is called direct or indirect in the zone of the magnetic cell, which is twice as large as the crystal's primitive cell and folds its bands.", "r²SCAN can choose the wrong magnetic order, or give one to a crystal that really has none."], "caution": "Some of these results are doubtful; see the notes after them.", "values": {"formation_energy_eV_per_atom": -2.509, "energy_above_hull_meV_per_atom": 77, "cohesive_energy_eV_per_atom": 3.98, "band_gap_eV": 0.32, "gap_is_direct": false, "least_direct_gap_eV": 0.36, "density_g_per_cm3": 5.3, "volume_Å3_per_atom": 15.01, "magnetic_order": "antiferromagnetic", "kind_of_order_is_decided_in_this_method": false, "net_moment_μB_per_formula_unit": 0.0, "dimensions_of_bonding": 3, "is_polar": false, "nearest_neighbours_Å": {"Ga–F": 1.89, "Ag–F": 2.18, "Ba–F": 2.61}, "neighbours": {"Ag": "7 F at 2.18 to 2.84 Å", "Ba": "8 F at 2.61 to 2.85 Å", "Ga": "6 F (2 at 1.89, 2 at 1.90 and 2 at 1.92 Å) [GaF₆ octahedron, angles 86 to 94°]", "F1": "1 Ga at 1.92 Å, 2 Ag at 2.49 and 2.84 Å and 1 Ba at 2.67 Å", "F2": "1 Ga at 1.89 Å, 1 Ag at 2.31 Å (Ga–F–Ag 148°) and 1 Ba at 2.61 Å", "F3": "1 Ga at 1.90 Å and 2 Ag at 2.18 and 2.78 Å", "F4": "2 Ag at 2.19 and 2.35 Å (112° apart) and 2 Ba at 2.65 and 2.85 Å"}, "shortest_distances_of_other_pairs_Å": {"Ag–Ga": 3.43, "Ag–Ag": 3.6, "Ba–Ga": 3.64, "Ag–Ba": 3.86}, "lowest_mixture_of_other_formulas": [{"formula": "BaGaF5", "space_group": "P2_12_12_1", "share_of_atoms": 0.583, "formation_energy_eV_per_atom": -3.528, "structure_is_from": "the Materials Project"}, {"formula": "Ag3F4", "space_group": "I-42d", "share_of_atoms": 0.292, "formation_energy_eV_per_atom": -1.241, "structure_is_by_analogy": true}, {"formula": "AgF2", "space_group": "Pbca", "share_of_atoms": 0.125, "formation_energy_eV_per_atom": -1.328, "structure_is_from": "the Materials Project"}], "energy_above_that_mixture_meV_per_atom": 77, "lower_form_from_a_second_start": {"space_group": "P-1", "cell": {"a": 5.23, "b": 4.991, "c": 6.969, "alpha": 113.58, "beta": 95.33, "gamma": 82.32}, "sites": [["Ag", "2i", 0.4709, 0.4097, 0.7186], ["Ba", "1a", 0, 0, 0], ["Ga", "1b", 0, 0, 0.5], ["F", "2i", 0.0139, 0.6646, 0.2387], ["F", "2i", 0.2305, 0.7855, 0.6256], ["F", "2i", 0.2739, 0.1236, 0.4106], ["F", "2i", 0.4821, 0.243, -0.0225]]}}, "structure": {"cell": {"a": 4.735, "b": 5.32, "c": 7.274, "alpha": 99.31, "beta": 94.76, "gamma": 90.19}, "sites": [["Ag", "2i", 0.4461, 0.4751, 0.7384], ["Ba", "1a", 0, 0, 0], ["Ga", "1b", 0, 0, 0.5], ["F", "2i", 0.1003, 0.7563, 0.292], ["F", "2i", 0.1949, 0.8284, 0.6783], ["F", "2i", 0.3125, 0.2162, 0.4824], ["F", "2i", 0.4765, 0.2619, -0.0019]], "relaxed_in": "r²SCAN", "before_relaxation": {"source": "a calculated one from the Alexandria database", "space_group": "P-1", "cell": {"a": 4.801, "b": 5.442, "c": 7.449, "alpha": 96.73, "beta": 92.38, "gamma": 90.53}, "sites": [["Ag", "2i", 0.4525, 0.4764, 0.7373], ["Ba", "1a", 0, 0, 0], ["Ga", "1b", 0, 0, 0.5], ["F", "2i", 0.1238, 0.7781, 0.2952], ["F", "2i", 0.1662, 0.811, 0.6786], ["F", "2i", 0.3188, 0.2187, 0.4991], ["F", "2i", 0.4656, 0.2653, 0.0152]]}}, "notes_on_the_results": {"notes": ["A second start reached a lower form with another magnetic state, so the kind of order isn't decided.", "The lowest orders that were compared lie within 1 meV per magnetic atom of each other, so in this method the crystal would order only below about 10 K, if at all, unless other pairs of spins couple more strongly.", "Through its 7 F, Ag shares edges with 2 Ag, 3 Ba and 1 Ga, and corners with 2 Ag, 1 Ba and 3 Ga. Through its 8 F, Ba shares edges with 6 Ag, 2 Ba and 2 Ga, and corners with 2 Ag. Through its 6 F, Ga shares edges with 2 Ag and 2 Ba, and corners with 6 Ag.", "Started from a learned potential's guess instead, DFT relaxes the crystal into another form, with space group P-1 and 13.76 Å³ per atom, which is 10 meV per atom lower, and which the energy above the hull doesn't count. That form is ferromagnetic, with moments of up to 0.30 μB within atomic spheres.", "Neighbours in that form: Ag has 8 F at 2.15 to 2.75 Å [2 more F at 3.28 to 3.31 Å]. Ba has 12 F at 2.72 to 3.07 Å [distorted BaF₁₂ icosahedron]. Ga has 6 F (2 at 1.88, 2 at 1.89 and 2 at 1.92 Å) [GaF₆ octahedron]. F1 has 1 Ga at 1.92 Å, 2 Ag at 2.67 and 2.68 Å and 2 Ba at 2.78 and 3.07 Å. F2 and F3 have 1 Ga at 1.88 to 1.89 Å, 2 Ag (1 at 2.29 to 2.39 and 1 at 2.65 to 2.75 Å) and 1 Ba at 2.72 to 2.95 Å. F4 has 2 Ag at 2.15 and 2.26 Å (111° apart) and 2 Ba at 2.83 and 2.98 Å. The shortest Ag–Ga distance is 3.28 Å, Ba–Ga 3.48 Å, Ag–Ag 3.55 Å and Ag–Ba 3.60 Å.", "The other values and the later notes are of the crystal, and not of that form.", "The formation energy is relative to fcc Ag, bcc Ba, α-Ga and F₂ molecules.", "The magnetic order is undecided, since the lowest states are too close to rank with confidence.", "The gap depends on the order: in r²SCAN and on the same k-points, another state, with a net moment of 1.0 μB per formula unit, has a gap that is 0.13 eV narrower.", "Without a U, the gap in r²SCAN of a compound with moments on an open d shell can be several times too narrow."]}, "run_times": {"relaxation_and_ground_state": ["The learned potential PET-MAD, first guess at the structure, which DFT may not use (12 atoms): 19 s on 4 vCPUs (AMD EPYC).", "r²SCAN single point, 4 runs (12 atoms): from 14 s (112 k-points, light settings) to 20 s (60 k-points, spin-polarised) on 4 vCPUs (AMD EPYC), summing to 68 s.", "r²SCAN single point, 63 runs (spin-polarised): from 9 s (12 atoms, 112 k-points, light settings) to 57 s (48 atoms, 64 k-points) on 16 vCPUs (AMD EPYC), summing to 18 min.", "r²SCAN relaxation, 3 runs (12 atoms, spin-polarised): from 15 s (80 k-points, 6 steps) to 25 s (120 k-points, 9 steps) on 16 vCPUs (AMD EPYC), summing to 59 s.", "r²SCAN single point (12 atoms, 120 k-points, spin-polarised, light settings): 23 s on 16 vCPUs (AMD EPYC).", "r²SCAN single point with band energies, 2 runs (24 atoms, 120 k-points, spin-polarised): 47 s (bands at 44 k-points) and 89 s (bands at 215 k-points) on 16 vCPUs (AMD EPYC).", "Together these used 5.8 vCPU-hours."]}}